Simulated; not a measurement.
{"what": "Modifying a surface, as before an etch: added HCl, on a rearranged form of hydroxylated tetragonal SrTiO₃(001), SrO-ended, with OH that bridge two Sr and lattice OH", "coverage": "2 HCl molecules in the cell, which is 1.7 per nm², or 1/2 for each (1×1) cell of the unreconstructed face (a tetragonal cell, with twice the cubic one's area)", "series": "The coverage changes, through 1, 2, 4, 6 and 8 in the cell.", "method": "Plane-wave PAW DFT in our DFT code, with a smooth cutoff centred on 570 eV, a Γ-centred 2×2 mesh, a dipole correction, and Gaussian smearing of 0.02 eV, extrapolated to zero. Slabs and gases were relaxed in r²SCAN+rVV10. RPBE, rev-vdW-DF2 and HSE06 are single points on the r²SCAN+rVV10 structures and lattice, and of those only rev-vdW-DF2 has dispersion. The cell keeps the untreated lattice, so a modified layer can be strained. Energies have no zero-point, thermal or spin–orbit terms, and none is a barrier. Each slab's energy had a search for lower electronic states, spin-polarised ones included (a lighter one in HSE06). Each gas is the lowest of a few shapes, in each functional's own lowest spin, which needn't be the measured ground state.", "starting_surface": "Sr₂₄Ti₁₆H₁₆O₆₄, over 121.1 Å². The slab was cut from the bulk crystal, with 5 planes, of which the lowest 2 are held. Water was split on it, at places that were sought with the learned potential PET-MAD and ranked in r²SCAN+rVV10. Its back has the same ending, which is held too. This slab is the plain cut of the crystal's low-temperature form, and leaves out any reconstruction of the real face. Its octahedra have turned to tilt mainly about an axis in the plane, unlike the bare slab's. Its indices are the cubic cell's. All that, and any count in its name, describes the surface as it was first made. A further search with nothing added, on learned potentials and then in DFT, found a rearranged form, which is the start here. Its energy against the first, in eV a cell, is -0.54 in r²SCAN+rVV10, -0.67 in RPBE and -0.52 in rev-vdW-DF2. Back bonds broken: none. New ones: none. A real surface needn't have this form.", "search": "Basin hopping with short anneals, on the learned potentials PET-MAD-XS and PET-MAD-S (1.6), which have no spin, tried 5,212 structures, with the added atoms on the surface, in its bonds and beneath it. From the lowest, 200 more were tried on another learned potential. The lowest from a search that began on the surface as it was first made was a start and a candidate too. The lowest structures with other added elements were also tried here, first on a learned potential. The surface's own atoms could move, but none was added or lost. A structure didn't count if a molecule had come off (but for a hydride that hydrogen bonds hold), if two like added atoms had bonded, if one lay among the held atoms, or if it stood over 6 Å above the starting top. DFT calculated 22 of them and relaxed 20, with PET-MAD-S choosing the optimiser's steps. The lowest in this cell needn't be the real surface's form, nor one that it can reach.", "known_errors": "This surface's values haven't been checked against measurements. On elemental metals, r²SCAN+rVV10 overbound 14 measured adatoms by a mean 12% of their bonds (0.41 eV), and RPBE erred by 5%. Against nine measured enthalpies of reactions among main-group gases, the bare electronic energies were off by a mean 2% (0.16 eV) in r²SCAN+rVV10, 8% in RPBE, 5% in rev-vdW-DF2 and 2% in HSE06. Against four of tungsten's fluorides, which also lack spin–orbit coupling, r²SCAN+rVV10 overbound by a mean 7% (0.9 eV). Removal energies haven't been checked against measurements, and aren't etch rates. They can jump by several eV between coverages, with how well the hole heals. Of about 1,600 whose remaining atoms another calculation also reached, a fifth were over 10% lower with the rest in its lowest known form. RPBE's removal energies can be far below the others'. In one test each on Si, TiN and HfO₂, relaxing the slabs in RPBE at its own volume raised them by 1, 5 and 19% (up to 0.65 eV), which closed under a fifth of that difference. A second search, twice as hard and from another seed, ended over 0.05 eV a cell above or below the first in 3 of 78 plain overlayers, and in 33 of 76 rebuilt layers. Those 33 differed by a median 3% of the mean reaction energy (0.04 eV), and four by over 10%. On the same structures and one k-point, VASP differed from our DFT code by a mean 0.7% in both 173 reaction energies (0.01 eV) and 100 removal energies (0.03 eV). Lower structures can still have been missed. A rebuilt layer's shift of levels depends on the structure that its search ended in, which all the methods share. In 76 such layers a second search moved it by a mean 22% (0.24 eV) in r²SCAN+rVV10, and by up to 2 eV, with a change of sign. It moved 78 plain overlayers' shifts by a mean 4%, and seven of those by 0.05 to 0.5 eV.", "lowest_structure_in_r²SCAN+rVV10": "Back bonds broken in the cell: 2 (2 of them to the starting surface's bridging OH, NHₓ or F). Added atoms that lie beneath a neighbour, other than H on N, O or a halogen: 0. Still whole: 0 of the 2 HCl. New bonds among the surface's own atoms: 2 Sr–O. Formed, and still on the surface: 2 H₂O (2 bonded to an atom of the surface).", "reaction_energies_eV (negative is downhill)": [{"reaction": "HCl(g) → HCl(surface, split or whole)", "mean_from_the_starting_surface": {"r²SCAN+rVV10": -2.11, "RPBE": -1.51, "rev-vdW-DF2": -1.88, "HSE06": -1.85}, "methods_on_its_sign": "they agree", "mean_from_1_to_2_in_the_cell": {"r²SCAN+rVV10": -2.08, "RPBE": -1.47, "rev-vdW-DF2": -1.86, "HSE06": -1.82}}], "taking_off_an_atom": {"about": "The energy to take one atom of the surface into the gas, alone or with ligands from within 5 Å. PET-MAD-S ranked up to 12 unlike atoms that have enough within that reach, mostly with only their own and the nearest others, and DFT relaxed what the easiest of those left behind. That had no further search, so each value is an upper bound on its reaction's energy in this cell. A lone atom was taken from a modified site. Bonds and moves are net changes, since a like atom can drop into the hole. Only these products were tried.", "from_this_surface": [{"leaves_as": "H₂O(g)", "its_unpaired_electrons_in_r²SCAN+rVV10": 0, "energy_eV": {"r²SCAN+rVV10": 1.02, "RPBE": 0.48, "rev-vdW-DF2": 0.89, "HSE06": 0.74}, "methods_on_the_sign": "they agree", "bonds_cut": {"Sr–O": 2}, "its_ligands": "It had 2 of its 2 ligands already.", "atoms_tried": 6, "largest_move_of_the_rest_Å": 0.22}]}, "the_modified_layer": {"about": "All in r²SCAN+rVV10, as means over each group. For the surface's own atoms, two numbers are the values before and after the modification. Bonds are judged by distance. A back bond joins two of the starting surface's atoms, other than H and terminal groups, and counts as broken once it's 25% longer or another atom has gone into it. ICOHP (more negative for a stronger covalent bond, and not a bond energy) and the bond order ICOBI come from our DFT code's own, still provisional projection, and compare only between bonds of the same elements. Bader's charges are left out where their basins are in doubt. Löwdin's depend on the projection, and show only trends. An H on an anion can lie near enough to Sr to count as bonded to it, here and in the removals, which is only a contact.", "added_atoms": [{"atoms": "2 Cl, bonded to 2 Sr", "height_over_those_Å": 2.25, "Bader_charge_e": -0.81, "Löwdin_charge_e": -0.7, "Cl–Sr": {"length_Å": 3.003, "range_Å": [2.96, 3.05], "ICOHP_eV": -0.91, "ICOBI": 0.14}}, {"atoms": "2 H, bonded to 1 O", "height_over_those_Å": 0.13, "Bader_charge_e": 0.64, "Löwdin_charge_e": 0.39, "H–O": {"length_Å": 0.997, "ICOHP_eV": -8.81, "ICOBI": 0.69}}], "lowest_and_highest_added_atom_over_the_starting_top_Å": [-0.48, -0.29], "mean_distance_to_the_nearest_like_added_atom_Å": {"Cl": 7.78, "H": 7.78}, "the_surface's_atoms": [{"atoms": "2 O, bonded to 1 H of the added atoms", "rise_Å": 0.35, "Bader_charge_e": [-1.33, -1.26], "change_of_Löwdin_charge_e": 0.23, "back_bonds_an_atom": {"before": 2.0, "kept": 1.0, "broken": 1.0, "new": {"Sr": 1.0}}, "kept_back_bonds": {"to": "Sr", "length_Å": [2.533, 2.619], "ICOHP_eV": [-1.12, -0.87], "ICOBI": [0.148, 0.092]}}, {"atoms": "4 Sr, bonded to 1 Cl of the added atoms", "rise_Å": 0.04, "Bader_charge_e": [1.63, 1.63], "change_of_Löwdin_charge_e": -0.02, "back_bonds_an_atom": {"before": 6.0, "kept": 5.5, "broken": 0.5}, "kept_back_bonds": {"to": "O", "length_Å": [2.606, 2.632], "ICOHP_eV": [-0.76, -0.71], "ICOBI": [0.097, 0.088]}}], "broken_back_bonds_in_the_cell": 2}, "levels_eV": {"about": "The edges are the highest filled and lowest empty levels on the mesh, from the vacuum over the top face. The whole slab's are often states of its untreated back, so the upper half's take only levels with a third or more of their weight above about the starting slab's middle, and can jump by 1 eV or more as a level crosses that share. They are a thin slab's, which may be surface states, and aren't the bulk's ionisation energy or electron affinity.", "edges": {"r²SCAN+rVV10": {"before": {"whole_slab": [-4.96, -2.39], "upper_half": [-4.97, -2.39]}, "after": {"whole_slab": [-5.88, -3.35], "upper_half": [-5.88, -3.28]}}, "HSE06": {"before": {"whole_slab": [-5.65, -1.96], "upper_half": [-5.66, -1.96]}, "after": {"whole_slab": [-6.59, -2.93], "upper_half": [-6.59, -2.84]}}}, "rise_of_the_vacuum_level_over_the_held_atoms'_potential": {"r²SCAN+rVV10": 0.98, "RPBE": 0.96, "rev-vdW-DF2": 0.94, "HSE06": 0.99}}, "other_structures": {"others_that_r²SCAN+rVV10_relaxed_to_within_0.01_to_0.2_eV_a_cell": 5, "some_with_other_sites_or_bonds (which needn't be the next lowest)": [{"r²SCAN+rVV10_energy_above_this_one_eV_a_cell": 0.18, "added_atoms": "2 H bonded to 1 O; 1 Cl bonded to 1 Sr; 1 Cl bonded to 2 Sr. Broken bonds of the surface's own: 2. New ones: 1."}, {"r²SCAN+rVV10_energy_above_this_one_eV_a_cell": 0.43, "added_atoms": "2 Cl bonded to 2 Sr; 2 H bonded to 1 O. Broken bonds of the surface's own: 0."}]}, "structure": {"about": "Relaxed in r²SCAN+rVV10, in Cartesian Å, and without its 92 deepest atoms.", "cell": [[11.005, 0.0, 0.0], [0.0, 11.005, 0.0], [0.0, 0.0, 32.0]], "added": ["Cl 1.13 9.74 14.60", "Cl 6.63 4.24 14.60", "H 5.35 9.91 14.41", "H 10.85 4.41 14.41"], "others": ["H 9.45 3.96 15.06", "H 3.95 9.46 15.06", "H 1.83 3.75 14.91", "H 7.34 9.25 14.91", "O 9.87 4.34 14.28", "O 4.36 9.84 14.28", "O 1.49 3.99 14.04", "O 7.00 9.49 14.04", "H 0.10 10.89 13.25", "H 5.60 5.39 13.25", "H 2.52 2.94 13.16", "H 8.02 8.45 13.16", "O 10.68 0.30 12.47", "O 5.18 5.80 12.47", "O 3.03 2.45 12.47", "O 8.53 7.95 12.47", "Sr 8.39 5.41 12.40", "Sr 2.88 10.91 12.40", "Sr 8.15 0.02 12.34", "Sr 2.64 5.52 12.34", "Sr 5.43 8.30 12.31", "Sr 10.93 2.80 12.31", "Sr 0.05 8.24 12.29", "Sr 5.55 2.74 12.29", "O 8.33 2.53 12.27", "O 2.82 8.03 12.27", "O 10.96 5.77 12.25", "O 5.46 0.27 12.25"]}, "beyond_DFT": {"method": "The RPA is exact exchange and the random-phase approximation's correlation on PBEsol's orbitals, in our DFT code, as single points without spin on the r²SCAN+rVV10 structures, and rSE adds renormalised single excitations. The slabs have one shifted k-point, or 2×2 where that needed a large correction, and 10 Å or more of vacuum, and the response a cutoff of 200 eV, with our DFT code's own corrections for the mesh and that cutoff. A 2×2 mesh moved three such energies by at most 2%, and six with large corrections by 1 to 22% (about 0.02 eV at most). 400 eV moved three on Si(100) by about 1%. These values haven't been checked against measurements.", "k_mesh": "1×1", "reaction": "HCl(g) → HCl(surface, split or whole)", "mean_from_the_starting_surface_eV": {"RPA": -1.93, "RPA+rSE": -1.89}, "doubts": ["rSE may overbind on a metal with an empty d shell: against 13 measured adsorptions on TiO₂ it did so by a mean 29% (0.23 eV), where the plain RPA erred by 8%."]}, "run_times": ["r²SCAN+rVV10 relaxation of the starting surface in our DFT code, with other functionals' single points, 2 runs (120 atoms): 995 to 2,414 s each on 16 vCPUs (Intel Xeon).", "r²SCAN+rVV10 relaxations of a gas in our DFT code, with other functionals' single points, 2 runs (2 to 3 atoms): 291 to 800 s each on 8 vCPUs (AMD EPYC).", "relaxations with the treatment undone, on the learned potential PET-MAD-S (1.6): 32 s on 16 vCPUs (Intel Xeon 6975P-C).", "HSE06 single points in our DFT code, from r²SCAN+rVV10's states, 2 runs (120 to 124 atoms): 66 to 93 s each on one H100.", "basin hopping on the learned potentials PET-MAD-XS and PET-MAD-S (1.6), 3 runs (124 atoms): 1,388 to 1,844 s each on 16 vCPUs (AMD EPYC, Intel Xeon).", "random changes to structures, with no calculation: 8 s on 4 vCPUs (AMD EPYC).", "relaxations with a learned potential, and not DFT, 2 runs (124 atoms): 1 to 74 s each on one shared H100.", "r²SCAN+rVV10 relaxations of a coverage's candidates in our DFT code, with other functionals' single points (124 atoms): 3,532 s on 16 vCPUs (AMD EPYC).", "r²SCAN+rVV10 relaxations of the surfaces that products leave behind, in our DFT code, with other functionals' single points (121 atoms): 2,945 s on 16 vCPUs (Intel Xeon).", "the RPA on PBEsol's orbitals, in our DFT code, 3 runs (2 to 124 atoms): 12 to 73 s each on one H100."]}